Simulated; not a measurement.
{"material": "GaSe-type In₂SeTe (Se–In–In–Te from the bottom) on GaSe-type In₂SeTe (Te–In–In–Se from the bottom), parallel", "series": ["One layer on GaSe-type In₂SeTe (Te–In–In–Se from the bottom), parallel, on a common lattice: the upper layer changes", "GaSe-type In₂SeTe (Se–In–In–Te from the bottom) on one layer, parallel, on a common lattice: the lower layer changes", "Bilayers of one compound, of GaSe's type, in which one layer is the mirror image of the other: the compound changes"], "method": "Plane-wave PAW DFT in VASP, with static nuclei and a dipole correction, for a free-standing stack. It's relaxed in r²SCAN+rVV10 at 380 eV and 9×9 k-points, and again in each of rev-vdW-DF2, optB86b-vdW and LDA, on that method's own lattice. The lattice is the lone layer's. HSE06-D3(BJ) gives single points on the r²SCAN+rVV10 structures, at 350 eV and 6×6 k-points. Levels are generalised Kohn–Sham ones, on the mesh and the lines of symmetry, or for HSE06 on its mesh and at the main method's edges and valleys. Spin–orbit coupling is left out unless it's named, and starts with spin were tried in r²SCAN+rVV10. Each layer's type of structure is assumed, and it may never have been made in that form. The whole upper layer is shifted along the cell's long diagonal, and at each shift only its mean place in the plane is held. Each stacking keeps its symmetry, which in the hollows is threefold. Barriers and stresses are read from a Fourier series through those energies and slopes. Real bilayers switch by moving their walls, so the barrier gives no coercive field. The FFT grids are set by hand, so that compared runs share them, and VASP warns wherever one is under its accurate size.", "definitions": "In the eclipsed stacking the facing anions lie over each other, and the hollow ones are a third and two thirds of the cell's long diagonal from it. A stacking's letters are its planes' sites from the bottom, with capitals for the anions and a space between layers. Two layers are parallel if the sites run the same way from the first plane of each to its second. The binding energy is against the layers alone on the same lattice, per area of one interface, and a spacing is between the facing planes of atoms. The potential's step is the electrostatic potential in the vacuum above less that below, and so is positive where the dipole points up. An electron's vacuum level is that much higher below than above. The polarisation is the dipole per area, which is ε₀ times the step. The moved electrons are those that cross the middle of a gap as the layers are put together.", "known_errors": ["Against measurements, r²SCAN+rVV10's mean absolute error, as a share of their mean, is 16% for the steps of BN's and four dichalcogenides' parallel stacks of 2 to 6 layers (chiefly Wang et al., arXiv:2108.07659, and Cao et al., arXiv:2407.20303; 14 values, mostly too low; 18% in changes between like cases, with 13 of 16 the right way; mark met); 2.8% for a BN bilayer's steps up to 1.7 GPa (arXiv:2609.30491; 5 values, mostly too high; 13% in changes between like cases, with 10 of 10 the right way; mark met); 6% for the splittings at K between the layers of WSe₂ (2 values; 36% in changes between like cases, with 1 of 1 the right way; mark met); 7% for bilayers' shear modes (10 values, mostly too low; 29% in changes between like cases, with 4 of 4 the right way; mark met); 6% for their breathing modes (7 values, mostly too low; 48% in changes between like cases, with 5 of 5 the right way; mark met); 51% for a shear wall's width in WS₂ (Weston et al., arXiv:1911.12664, who don't define it; 1 value, too high; mark missed); 0.3% for hexagonal layers' lattice constants, against their bulk crystals' (11 values, mostly too high; 2.2% in changes between like cases, with 53 of 53 the right way; mark met); 1.6% for the distances between layers' middles, against their bulk crystals' (13 values, mostly too high; 3.4% in changes between like cases, with 67 of 67 the right way; mark met). The marks are our own, and were set beforehand.", "Barriers and binding energies weren't checked against measurements. In an early sample of these bilayers, the bridge's energy differs from the RPA's by 6% (40 cases, and 30% at worst) in r²SCAN+rVV10, and by 77% (40 cases, mostly above, and 124% at worst) in HSE06-D3(BJ). Neither the RPA nor HSE06-D3(BJ) has its own spacings, on which that energy depends steeply.", "The LDA has no long-range dispersion. Its binding energies in an early sample of bilayers differ from r²SCAN+rVV10's by 34% (144 cases, mostly below, and 50% at worst).", "In an early sample, Quantum ESPRESSO differs from VASP by 7% (47 cases, mostly below, and at worst −9.9 against +1.9 mV) in the step, and 11% (56 cases, mostly below, and 18% at worst) in the bridge's energy. Each such percentage is the sum of the differences' sizes over the sum of the values'. A later case can differ by more than the sample's worst.", "A Janus layer's own step differs between the codes through Quantum ESPRESSO's potentials, which were made for PBE. In one MoSSe layer its step is 11% under VASP's with PseudoDojo's and 5% over with SG15's, while harder potentials move VASP's by under 2%.", "Band edges and gaps weren't checked against measurements. These methods' gaps, HSE06's included, are usually under a free layer's quasiparticle gap."], "layers_from_the_bottom": [{"layer": "GaSe-type In₂SeTe (Te–In–In–Se from the bottom)", "structure": "of GaSe's type", "r²SCAN+rVV10": {"own_lattice_constant_A": 4.154, "strain_percent": 0.0, "size_of_its_own_step_V": 0.29}}, {"layer": "GaSe-type In₂SeTe (Se–In–In–Te from the bottom)", "structure": "of GaSe's type", "r²SCAN+rVV10": {"own_lattice_constant_A": 4.154, "strain_percent": 0.0, "size_of_its_own_step_V": 0.29}}], "symmetry": "The two hollow stackings are each other's mirror images, with the same energy and opposite dipoles. So only the first is listed, and the bridge and the eclipsed stacking have no vertical dipole.", "lattice_constant_A": {"r²SCAN+rVV10": 4.154, "rev-vdW-DF2": 4.183, "optB86b-vdW": 4.169, "LDA": 4.097}, "binding_energy_in_the_lower_hollow_meV_per_A2": {"r²SCAN+rVV10": 14.98, "LDA": 11.22}, "stackings": {"first hollow": {"sites": "AbbA BccB", "spacing_A": {"r²SCAN+rVV10": 3.04, "rev-vdW-DF2": 2.92, "optB86b-vdW": 2.919, "LDA": 2.773}, "potential's_step_mV": {"r²SCAN+rVV10": 24.7, "rev-vdW-DF2": 20.4, "optB86b-vdW": 18.3, "LDA": 20.6, "HSE06-D3(BJ)": 27.6}, "upward_force_left_on_the_upper_layer_eV_per_A_per_cell": {"HSE06-D3(BJ)": -0.093}, "electrons_moved_up_1e12_per_cm2": {"r²SCAN+rVV10": [-0.11]}, "rise_of_the_mean_potential_at_the_atoms_between_the_layers_mV": {"r²SCAN+rVV10": 22.9, "rev-vdW-DF2": 17.9, "rev-vdW-DF2 with spin–orbit coupling": 18.0, "optB86b-vdW": 16.2, "LDA": 16.3, "HSE06": 26.2}, "shear_mode_of_rigid_layers_per_cm": {"r²SCAN+rVV10": 13.5, "optB86b-vdW": 14.0, "LDA": 15.4}, "breathing_mode_of_rigid_layers_per_cm": {"r²SCAN+rVV10": 22.0, "rev-vdW-DF2": 22.3, "optB86b-vdW": 22.5, "LDA": 24.2}, "gap_eV": {"r²SCAN+rVV10": 1.245, "rev-vdW-DF2": 0.764, "rev-vdW-DF2 with spin–orbit coupling": 0.613, "optB86b-vdW": 0.825, "LDA": 0.862, "HSE06": 1.55}, "valence_and_conduction_edges_against_the_vacuum_above_eV": {"r²SCAN+rVV10": [-5.447, -4.202], "rev-vdW-DF2": [-5.371, -4.606], "rev-vdW-DF2 with spin–orbit coupling": [-5.168, -4.554], "optB86b-vdW": [-5.348, -4.523], "LDA": [-5.348, -4.486], "HSE06": [-5.652, -4.102]}, "their_places": {"r²SCAN+rVV10": ["0.12 of the way from Γ to K, with 53% and 47% on the layers from the bottom", "Γ, with 45% and 55% on the layers from the bottom"], "rev-vdW-DF2 with spin–orbit coupling": ["Γ, with 100% and 0% on the layers from the bottom", "Γ, with 44% and 56% on the layers from the bottom"], "HSE06": ["0.12 of the way from Γ to K, with 53% and 47% on the layers from the bottom", "Γ, with 45% and 55% on the layers from the bottom"]}}, "bridge": {"sites": "midway between the hollows", "energy_over_the_first_hollow_meV_per_cell": {"r²SCAN+rVV10": 25.08, "LDA": 29.51, "HSE06-D3(BJ)": 37.36}, "spacing_A": {"r²SCAN+rVV10": 3.205, "LDA": 2.956}, "upward_force_left_on_the_upper_layer_eV_per_A_per_cell": {"HSE06-D3(BJ)": -0.088}}, "eclipsed": {"sites": "AbbA AbbA", "energy_over_the_first_hollow_meV_per_cell": {"r²SCAN+rVV10": 105.02, "LDA": 104.33, "HSE06-D3(BJ)": 164.06}, "spacing_A": {"r²SCAN+rVV10": 3.924, "rev-vdW-DF2": 3.823, "optB86b-vdW": 3.807, "LDA": 3.733}, "upward_force_left_on_the_upper_layer_eV_per_A_per_cell": {"HSE06-D3(BJ)": -0.075}}}, "sliding_between_the_hollows": {"change_in_the_step_from_the_first_to_the_second_mV": {"r²SCAN+rVV10": -49.4, "rev-vdW-DF2": -40.7, "optB86b-vdW": -36.7, "LDA": -41.2, "HSE06-D3(BJ)": -55.2}, "half_the_change_in_polarisation_pC_per_m": {"r²SCAN+rVV10": 0.218, "rev-vdW-DF2": 0.18, "optB86b-vdW": 0.162, "LDA": 0.182, "HSE06-D3(BJ)": 0.244}, "methods_agree_on_that_change's_sign": "yes", "barrier_from_the_lower_hollow_meV_per_cell": {"r²SCAN+rVV10": 25.08, "LDA": 29.51}, "barrier_from_the_lower_hollow_meV_per_A2": {"r²SCAN+rVV10": 1.678, "LDA": 2.031}, "largest_shear_stress_out_of_the_lower_hollow_MPa": {"r²SCAN+rVV10": 355.0, "LDA": 443.0}}, "lone_wall_between_opposite_domains": {"model": "These are worked out from each method's sliding curve and the layer's stiffness, by the continuum Frenkel–Kontorova model of two flat sheets that share the strain, and not from a cell with a wall in it. A shear wall runs along the slip, and a tensile one across it. The width is the slip over its steepest gradient.", "layer's_C11_and_C12_N_per_m": {"r²SCAN+rVV10": [54.2, 15.0], "rev-vdW-DF2": [46.5, 11.9], "optB86b-vdW": [47.5, 12.4], "LDA": [52.5, 14.0]}, "shear_wall's_energy_eV_per_nm": {"r²SCAN+rVV10": 0.727, "optB86b-vdW": 0.703, "LDA": 0.791}, "shear_wall's_width_nm": {"r²SCAN+rVV10": 3.24, "optB86b-vdW": 3.01, "LDA": 2.87}, "tensile_wall's_energy_eV_per_nm": {"r²SCAN+rVV10": 1.209, "optB86b-vdW": 1.156, "LDA": 1.307}, "tensile_wall's_width_nm": {"r²SCAN+rVV10": 5.39, "optB86b-vdW": 4.95, "LDA": 4.75}}, "r²SCAN+rVV10_along_the_long_diagonal": {"shift_from_the_eclipsed_stacking_A": [0.0, 1.199, 2.398, 2.998, 3.598], "energy_meV_per_cell": [105.02, 69.93, 0.0, 14.35, 25.08], "spacing_A": [3.924, 3.553, 3.04, 3.127, 3.205], "potential's_step_mV": [0.0, 4.5, 24.7, 16.5, 0.0]}, "r²SCAN+rVV10_structure_in_the_first_hollow": {"cell_A": [[3.5976, -2.0771, 0.0], [3.5976, 2.0771, 0.0], [0.0, 0.0, 29.0]], "fractional_positions": {"Te": "0.0000 0.0000 0.2598; 0.3333 0.3333 0.7402", "In": "0.3333 0.3333 0.3104; 0.3333 0.3333 0.4064; 0.6667 0.6667 0.5936; 0.6667 0.6667 0.6896", "Se": "0.0000 0.0000 0.4476; 0.3333 0.3333 0.5524"}}, "run_times": ["r²SCAN+rVV10 relaxation in VASP, 7 runs (4 to 8 atoms): 108 to 841 s each on 8 vCPUs (AMD EPYC, Intel Xeon).", "r²SCAN+rVV10 relaxation in VASP, 4 runs (8 atoms): 464 to 930 s each on 16 vCPUs (AMD EPYC).", "r²SCAN+rVV10 single point and bands in VASP (8 atoms): 277 s on 16 vCPUs (AMD EPYC).", "r²SCAN+rVV10 single points in VASP (8 atoms): 1,349 s on 8 vCPUs (Intel Xeon).", "rev-vdW-DF2 relaxation in VASP, 9 runs (4 to 8 atoms): 61 to 725 s each on 8 vCPUs (AMD EPYC, Intel Xeon).", "rev-vdW-DF2 single point and bands in VASP (8 atoms): 168 s on 16 vCPUs (AMD EPYC).", "rev-vdW-DF2 single point and bands with spin–orbit coupling in VASP (8 atoms): 391 s on 32 vCPUs (AMD EPYC).", "rev-vdW-DF2 single points in VASP (8 atoms): 446 s on 8 vCPUs (AMD EPYC).", "optB86b-vdW relaxation in VASP, 9 runs (4 to 8 atoms): 92 to 485 s each on 8 vCPUs (AMD EPYC, Intel Xeon).", "optB86b-vdW single point and bands in VASP (8 atoms): 135 s on 16 vCPUs (AMD EPYC).", "optB86b-vdW single points in VASP (8 atoms): 383 s on 8 vCPUs (Intel Xeon).", "LDA relaxation in VASP, 9 runs (4 to 8 atoms): 31 to 405 s each on 8 vCPUs (AMD EPYC, Intel Xeon).", "LDA single point and bands in VASP (8 atoms): 115 s on 16 vCPUs (AMD EPYC).", "LDA single points in VASP (8 atoms): 314 s on 8 vCPUs (AMD EPYC).", "HSE06-D3(BJ) single point in VASP, 3 runs (8 atoms): 658 to 1,080 s each on 32 vCPUs (AMD EPYC, Intel Xeon).", "r²SCAN+rVV10 single points with spin in VASP (8 atoms): 968 s on 8 vCPUs (AMD EPYC).", "r²SCAN+rVV10 single points of the layers, together and alone, in VASP (8 atoms): 441 s on 8 vCPUs (AMD EPYC)."]}